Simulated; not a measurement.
{"formula": "La2CoGa", "space_group": "Cmcm", "property": "orbital make-up of the electronic states", "method": {"name": "r²SCAN, with Löwdin's projections of the states", "program": "our DFT code", "known_error": "In our tests on 61 crystals, our DFT code and VASP agreed within 0.05 eV on a centre and 1 point on a share nine times in ten, but another choice of orbitals often changes a share by 10 to 60% of itself, and typically moves a centre by 0.1 eV, or by 0.3 for an early metal's d and 0.7 for a metal's p."}, "notes": ["Our DFT code projects the states on free atoms' orbitals, made orthogonal by Löwdin's method, and our own script averages over energy, so counts and shares are approximate.", "A shell's centre is the mean energy of the middle 80% of its filled states, over all its element's atoms, and its marks are the means around their 10% and 90% points. Its count includes its share of the bonds, so a formally empty shell has one too.", "Energies are from the Fermi level, and states are counted down to −12 eV, or −17 for La 5d, Ga 4s and Ga 4p. A shell may have gaps between its marks, so its centre is a mean and needn't be a level. Weight in a distant band can pull a mark far out, and the centre too.", "Densities of states are of both spins, and are converged to about 5%, except beside narrow peaks and in dips. Those at the Fermi level are averaged over about 0.1 eV, so beside a steep edge they take in its tail.", "The rest of the states lies in shells that aren't named, such as most elements' outer s, or in no orbital, as between the atoms. Most metals' empty p shells aren't projected on, so their neighbours' counts and shares take in part of that weight.", "The d shell of La is wide enough to take in part of the neighbours' states, so its weight in the filled states and at the Fermi level can be too high.", "The f shell of La is empty in the free atom, so its count is mixed in from other states, and its weight in the filled states and at the Fermi level depends much on the projection.", "The remaining notes are on the crystal's structure and ground state.", "r²SCAN puts the magnetic metals Cr, Fe and Co too low in energy beside many of their compounds, so one that has been made can seem unstable, most of all where that element is among its competing phases."], "structure": {"cell": {"a": 5.298, "b": 11.02, "c": 6.816}, "sites": [["La", "4a", 0, 0, 0], ["La", "4c", 0, 0.3149, 0.25], ["Co", "4c", 0, 0.8304, 0.25], ["Ga", "4c", 0, 0.6153, 0.25]], "relaxed_in": "r²SCAN", "starting_structure": "a calculated one from the Alexandria database"}, "values": {"filled_shells": {"La 5d": {"electrons_per_atom": 2.3, "centre_eV": -1.77, "lower_mark_eV": -4.4, "upper_mark_eV": -0.3}, "La 4f": {"electrons_per_atom": 0.2, "centre_eV": -1.29, "lower_mark_eV": -2.3, "upper_mark_eV": -0.3}, "Co 3d": {"electrons_per_atom": 7.9, "centre_eV": -1.88, "lower_mark_eV": -2.5, "upper_mark_eV": -1.1}, "Ga 4s": {"electrons_per_atom": 1.3, "centre_eV": -6.01, "lower_mark_eV": -6.3, "upper_mark_eV": -4.2}, "Ga 4p": {"electrons_per_atom": 2.2, "centre_eV": -1.35, "lower_mark_eV": -2.9, "upper_mark_eV": -0.2}}, "states_at_the_fermi_level_per_eV_per_atom": 0.65, "mean_states_per_eV_per_atom_in_ranges_from_the_fermi_level": {"−1.5 to 0 eV": 0.92, "−0.3 to 0 eV": 0.77, "0 to 0.3 eV": 0.59, "0 to 1.5 eV": 0.81}, "shares_at_the_fermi_level_percent": {"La 5d": 41, "Ga 4p": 28, "Co 3d": 14, "La 4f": 6, "Ga 4s": 1, "the rest": 9}, "states_at_the_fermi_level_per_eV_per_atom_of_its_element": {"La 5d": 0.52, "La 4f": 0.083, "Co 3d": 0.37, "Ga 4s": 0.033, "Ga 4p": 0.74}}, "ground_state": {"method": "r²SCAN", "program": "our DFT code", "energy_above_hull_meV_per_atom": 139, "magnetic_order": "none"}, "notes_on_the_results": {"notes": ["Within 1.5 eV of the Fermi level the density of states, per eV and atom and averaged over about 0.1 eV, is highest (1.53) at the lower end of that range. Within 1.5 eV of the Fermi level it is lowest (0.58) at +0.10 eV."]}, "run_times": {"this_property": ["Our DFT code, r²SCAN single point with density of states (8 atoms, 320 k-points, 1,960-point k-mesh for the density of states): 57 s on 16 vCPUs (Intel Xeon)."]}}